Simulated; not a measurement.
{"formula": "CuCdAlS3", "space_group": "Cm", "property": "surface energy and band edges", "of": {"face": "(1 1 0)", "terminations": ["half a plane of Cu, with S at 0.54 Å beneath it as cut", "half a plane of Cu, with S at 0.62 Å beneath it as cut"]}, "method": {"name": "r²SCAN on a slab", "program": "dft"}, "notes": ["The cut leaves half of one plane on each side, and a face that ends in a whole plane can have very different values.", "The cut breaks 5.9 Cu–S (2.28 to 2.34 Å), 3.0 Al–S (2.33 Å) and 3.0 Cd–S (2.53 Å) bonds per nm², for the two new faces together.", "The slab's two sides differ, so its energy and stress are their means, and any pair of numbers is in the order of the terminations.", "The slab is bare and stoichiometric. A learned potential (PET-OMat) chose its cut.", "The remaining notes are on the crystal's structure and ground state.", "r²SCAN puts Cu's and Ag's filled d levels too high, so such a compound's gap is typically 0.6 to 1.1 eV too narrow, and can close."], "caution": "Some of these results are doubtful; see the notes after them.", "structure": {"cell": {"a": 12.811, "b": 3.834, "c": 5.531, "beta": 115.36}, "sites": [["Cu", "2a", 0, 0, 0], ["Cd", "2a", 0.331, 0, 0.3161], ["Al", "2a", 0.6573, 0, 0.632], ["S", "2a", 0.1497, 0, 0.8632], ["S", "2a", 0.5083, 0, 0.2315], ["S", "2a", 0.8283, 0, 0.6111]], "relaxed_in": "r²SCAN", "starting_structure": "a calculated one, made by putting other elements into a structure from the Materials Project or the Crystallography Open Database and relaxing it with the learned potential PET-OMat", "slab": {"atoms": 72, "thickness_A": 21.8, "surface_cell": {"a": 6.69, "b": 10.31, "gamma": 102.0}}}, "values": {"mean_surface_energy_J_per_m2": null, "ionisation_energy_eV": null, "electron_affinity_eV": null}, "ground_state": {"method": "r²SCAN", "program": "dft", "energy_above_hull_meV_per_atom": 28, "magnetic_order": "none"}, "notes_on_the_results": {"notes": ["As cut, the slab has an electric field inside, from a polar cut or from charge that passes between its sides, and it wasn't relaxed. Another termination of this face needn't have one. Such a field tilts a slab's levels, and makes its energy depend on its thickness. So its figures are unreliable, and none is given as a value."], "on_the_method": {"known_error": "None applies, since it gives no value."}}, "run_times": {"this_property": ["The learned potential PET-OMat, first guess at the structure, which DFT may not use (6 atoms): 15 s on 4 vCPUs (AMD EPYC).", "The learned potential PET-OMat, screening and relaxations of candidate slabs, 5 runs (at most 128 atoms): from 47 s (1 face) to 2.4 min (14 faces) on 16 vCPUs, summing to 6.2 min.", "r²SCAN relaxation in a fixed cell, 2 runs (6 k-points, cell with vacuum, 6 steps): 31 s (36 atoms) and 40 s (54 atoms) on 16 vCPUs (AMD EPYC).", "r²SCAN single point, 19 runs: from 23 s (36 atoms, 8 k-points, cell with vacuum) to 5.6 min (72 atoms, 54 k-points, cell with vacuum) on 16 vCPUs (AMD EPYC), summing to 30 min.", "r²SCAN single point, 9 runs: from 11 s (6 atoms, 104 k-points) to 51 s (24 atoms, 24 k-points, cell with vacuum) on 4 vCPUs (AMD EPYC), summing to 3.2 min.", "r²SCAN single point with band energies (54 atoms, 8 k-points, bands at 22 k-points, cell with vacuum): 90 s on 16 vCPUs (AMD EPYC).", "r²SCAN single point with band energies, 2 runs (6 atoms, bands at 1 k-point): 8 s (72 k-points) and 11 s (135 k-points) on 4 vCPUs (AMD EPYC).", "HSE06 single point with band energies (6 atoms, 135 k-points, bands at 1 k-point): 24 s on 16 vCPUs (AMD EPYC).", "HSE06 single point (36 atoms, 6 k-points, cell with vacuum): 11 min on 16 vCPUs (AMD EPYC).", "Together these used 14 vCPU-hours.", "These runs were for 7 cuts of its faces together."]}}